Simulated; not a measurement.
{"formula": "YbAgGe", "space_group": "P-62m", "property": "magnetic ground state among collinear orders", "method": {"name": "r²SCAN", "program": "dft", "known_error": "On compounds of Ce, Yb and the actinides in our tests, it told rightly whether a magnet has a net moment or is an antiferromagnet in 29 of 41, and gave moments to 30 of 43 that have no magnetic order."}, "notes": ["The moments are spins alone, and a site's is that within a sphere whose radius is about 0.4 of its atom's shortest bond.", "The values with spin–orbit coupling rest on a further run, with no atom moved and the spins started along c. All the others leave it out.", "r²SCAN binds trivalent Yb too weakly, by about 0.6 eV for each Yb atom beyond its usual error, and divalent YbCl₂ by 0.4, in our tests against measurement. It also puts Yb's filled 4f levels too high, which narrows the gap of a compound of divalent Yb or closes it."], "caution": "Some of these results are doubtful; see the notes after them.", "values": {"magnetic_order": "ferromagnetic", "kind_of_order_is_decided_in_this_method": false, "net_moment_μB_per_formula_unit": 0.42, "magnetisation_T": 0.079, "site_moments_μB": {"Yb": 0.36}, "spin_polarisation_at_fermi_level_percent": -71, "with_spin_orbit": {"sizes_of_spin_moments_μB": {"Yb": 0.24}, "net_spin_moment_μB_per_formula_unit": 0.3}, "without_it_on_the_same_k_points": {"sizes_of_spin_moments_μB": {"Yb": 0.39}, "net_spin_moment_μB_per_formula_unit": 0.48}, "list_of_orders": [{"order": "parallel spins", "energy_meV_per_magnetic_atom": 0}, {"order": "spins opposed in 2/3 of the Yb–Yb pairs at 3.68 Å, none at 4.24 Å and 2/3 at 5.19 Å", "energy_meV_per_magnetic_atom": 1.1}, {"order": "spins opposed in 2/3 of the Yb–Yb pairs at 3.68 Å, none at 4.24 Å and none at 5.19 Å", "energy_meV_per_magnetic_atom": 1.4}, {"order": "spins opposed in 2/3 of the Yb–Yb pairs at 3.68 Å, all at 4.24 Å and 2/3 at 5.19 Å", "energy_meV_per_magnetic_atom": 2.4}]}, "measured": ["The measured magnetic order is antiferromagnetic, with k = (1/3, 0, 1/3), at 0.1 K, by neutron diffraction, on single crystals (Fåk et al., arXiv:cond-mat/0410736, 2004).", "A real order can be non-collinear, or repeat over a longer distance than any of the few arrangements that are calculated.", "Measured: ordered moment 1.62 μB (for Yb, neutron diffraction)."], "structure": {"cell": {"a": 7.108, "c": 4.239}, "sites": [["Yb", "3f", 0.4215, 0, 0], ["Ag", "3g", 0.7535, 0, 0.5], ["Ge", "1a", 0, 0, 0], ["Ge", "2d", "1/3", "2/3", 0.5]], "relaxed_in": "r²SCAN", "starting_structure": "a measured one from the Crystallography Open Database"}, "ground_state": {"method": "r²SCAN", "program": "dft", "energy_above_hull_meV_per_atom": 0}, "notes_on_the_results": {"notes": ["By their coarse meshes of k-points, the list's energies can be several meV off.", "The polarisation is averaged over about 0.1 eV, and is negative since it favours the minority spin.", "The magnetic order is undecided, since the lowest states are too close to rank with confidence. One of them has opposed spins and no net moment, and the values are for another. DFT often gives a metal weak moments that the real one lacks, so this one's may not be real.", "This is the lowest state found from seven collinear starts. The list's distances and energies, per Yb, are from rougher runs with fewer k-points, on the structure relaxed from parallel spins. With the full k-points, and relaxed only where that promised a gain, the best other state lies 0.6 meV per Yb higher. The list leaves out further states, from +2.7 up.", "Spin–orbit coupling takes the ground state's density of states at the Fermi level from 1.73 to 2.12 per eV per atom. So large a change may come from a sharp peak, and is then unreliable."]}}